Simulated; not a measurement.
{"material": "amorphous SiO₂/largely crystalline HfO₂ with an oxide layer of 75% V and 25% Ge", "family": "dipole layers between amorphous silica and largely crystalline hafnia", "design": {"dopant": "Ge", "codopant": "V", "share": 75}, "added_cations_1e14_per_cm2": {"Ge": 1.81, "V": 5.44}, "method": "Learned potentials made this structure. NEP89 quenched the two films, and PET-MAD relaxed them, and then, with every mass set to 25 u, melted the middle of the stack at 5000 K, held it at 3200 K for 4.5 ps, cooled it to 1400 K in 9 ps and then to 100 K, and relaxed it. r²SCAN at 500 eV (PAW, Γ point, dipole correction) then relaxed it for up to 12 steps, towards 0.12 eV/Å. Atoms tagged 0 stayed where the potentials put them, and those tagged 2 moved as one body. The undoped stacks' and crystalline oxides' values were calculated beforehand in the DFT code, with the same PAW files. A threshold shift is the vacuum step of a blank, which is the same stack with a layer of HfO₂, less this stack's.", "check_against_measurements": "This method missed its check: for six elements, differences between mean shifts were 0.32 V off, where 0.25 was allowed and predicting no change gives 0.44. That supports a large change's direction, and not its size. The other quantities are unchecked. No measured shift was compared for Ge. No measured shift was compared for V.", "limits": "There is no silicon channel, gate metal or fixed charge, and the layer was put at the interface by hand. The potentials have no explicit long-range electrostatics. PET-MAD's energies favour large dipoles more than r²SCAN's do, so it probably exaggerates differences between layers. The slab's free faces can set its gap. The melt's height is fixed by an assumed volume for each oxide, which the added thickness mostly repeats.", "note": "This is one small glass. Its step scatters from glass to glass by 0.6 to 1.2 V, depending on the layer, so only the mean of many is a prediction. A state's shares are as the DFT code divides it among the atoms, and another division would give other shares.", "zero_of_the_shifts": "The blank only adds HfO₂ to HfO₂, which should shift nothing, yet its vacuum step lies 0.26 ± 0.05 V from that of the stack with no layer, for an unknown cause. So the zero of these shifts is unsure by about that much, and those from the blank were mostly more negative than the measured ones.", "threshold_shift_of_all_cells_V": {"mean": -0.283, "standard_error": 0.065, "cells": 126, "mean_from_the_stack_with_no_layer": -0.012}, "r2SCAN": {"vacuum_step_hafnia_less_silica_eV": -1.364, "slab_gap_eV": 1.937, "highest_filled_state_shares": {"Si": 0.0, "O": 0.94, "Hf": 0.03, "V": 0.02, "Ge": 0.0}, "lowest_empty_state_shares": {"Si": 0.0, "O": 0.24, "Hf": 0.03, "V": 0.73, "Ge": 0.0}, "threshold_shift_V": -0.414, "largest_force_left_eV_per_angstrom": 0.106, "dopants": {"Ge": {"effective_coordination_number": 3.98, "oxygen_bond_angstrom": 1.757, "share_of_its_oxygens_on_Si": 0.0, "share_of_its_oxygens_on_Hf": 0.29}, "V": {"effective_coordination_number": 3.67, "oxygen_bond_angstrom": 1.714, "share_of_its_oxygens_on_Si": 0.17, "share_of_its_oxygens_on_Hf": 0.58}}, "Si_O_Si_bridges": 46, "oxygens_on_one_Si": 4, "O_O_bonds": 0}, "structure_from_the_learned_potentials": {"cell_angstrom": [10.5, 10.5, 30.0], "elements": "Si O O Si O O O O O O O O O O Si O O O O Si O Si O Si O O O Si O O Si O Si Si O O O O O Si O O Si Si Si Si Si O O O O O O Si Si O O O Si Si Si Si O O O O O O Si Si O O O O O Hf O O Hf Hf O O O Hf Hf O Hf O Hf O O Hf O O O O O O O O O O Hf Hf O Hf O Hf Hf Hf O O Hf O O O O O O O O Hf O O O O O O Hf O O Hf O Hf Hf O Hf O Hf Hf Hf O O O V V O Ge O V V O O O O Ge O O O O O V V O O O O O O O O", "tags": "011000001100101101111111010100100110011011101011111001101100001100000110122221121212221222111222221221211121111121112211121121211222111122212122111111111111111111111111111", "positions_angstrom": [[5.218, 5.362, 8.064], [0.898, 5.998, 11.634], [8.653, 3.744, 9.448], [4.324, 3.213, 6.176], [1.137, 1.319, 5.991], [6.629, 0.207, 6.194], [0.399, 10.289, 8.145], [4.559, 6.758, 7.505], [3.317, 3.71, 9.95], [2.621, 1.782, 12.426], [2.836, 3.386, 5.534], [2.194, 7.564, 6.721], [0.826, 8.112, 9.993], [7.838, 1.337, 8.311], [1.813, 3.49, 9.372], [9.367, 6.236, 10.09], [4.456, 1.588, 6.304], [9.119, 9.348, 9.944], [6.338, 6.428, 12.129], [9.097, 1.562, 12.215], [5.362, 5.32, 9.659], [4.529, 9.665, 9.506], [3.806, 0.026, 10.673], [6.19, 2.348, 11.893], [0.028, 6.51, 5.573], [9.221, 10.478, 12.527], [10.154, 7.907, 7.726], [10.479, 7.075, 10.949], [5.563, 3.87, 5.299], [4.366, 4.037, 7.598], [1.367, 2.744, 12.169], [4.326, 9.26, 6.353], [7.028, 4.199, 6.001], [9.699, 4.954, 9.163], [9.728, 7.958, 12.07], [3.38, 8.829, 8.717], [7.637, 2.713, 6.209], [5.507, 8.502, 10.153], [5.19, 1.203, 12.48], [1.472, 2.885, 6.27], [3.535, 5.732, 11.49], [7.296, 8.919, 11.871], [6.05, 7.942, 11.61], [0.607, 7.782, 6.403], [2.234, 5.681, 12.46], [0.201, 0.11, 6.524], [8.844, 9.219, 11.58], [5.315, 3.749, 11.849], [10.423, 2.308, 12.788], [7.645, 2.221, 12.671], [3.946, 8.328, 15.138], [1.792, 2.91, 7.862], [9.182, 0.542, 6.213], [4.417, 4.594, 10.765], [8.046, 2.246, 9.613], [9.522, 5.233, 7.622], [6.58, 2.211, 10.317], [1.135, 2.627, 10.559], [10.381, 8.952, 8.958], [7.81, 1.194, 6.709], [5.103, 0.162, 6.746], [3.623, 8.076, 7.292], [0.813, 4.757, 9.299], [9.102, 1.558, 10.6], [5.194, 0.178, 8.353], [0.514, 9.245, 5.689], [6.644, 5.122, 7.296], [0.252, 3.848, 5.797], [9.777, 5.136, 6.035], [3.688, 0.623, 12.183], [1.876, 4.139, 12.865], [8.309, 4.967, 5.314], [0.237, 10.068, 21.1], [5.474, 8.571, 22.876], [5.476, 5.852, 22.692], [1.978, 7.107, 24.273], [1.977, 5.853, 22.692], [5.402, 4.899, 19.125], [8.874, 6.399, 20.706], [5.472, 1.851, 24.265], [9.379, 0.058, 18.977], [3.723, 0.558, 24.63], [2.108, 5.064, 18.87], [7.224, 9.689, 23.162], [0.225, 4.444, 23.179], [1.972, 3.326, 22.883], [3.433, 8.78, 19.268], [7.221, 2.999, 24.699], [8.971, 1.852, 24.267], [8.974, 3.33, 22.886], [5.504, 2.328, 18.906], [3.811, 3.492, 19.336], [7.197, 1.999, 20.778], [7.224, 8.253, 24.695], [1.968, 0.603, 22.678], [8.978, 5.858, 22.698], [8.971, 0.604, 22.679], [1.976, 8.574, 22.875], [0.128, 7.421, 20.794], [0.222, 2.998, 24.701], [5.473, 0.601, 22.677], [3.655, 4.721, 21.019], [3.724, 4.441, 23.172], [2.016, 0.994, 20.601], [2.038, 2.48, 19.162], [5.349, 6.185, 20.618], [3.726, 8.255, 24.694], [1.852, 6.276, 20.563], [7.111, 3.598, 19.221], [0.335, 3.575, 19.34], [7.326, 4.813, 20.929], [1.804, 7.661, 19.022], [5.475, 7.105, 24.274], [0.225, 4.866, 20.947], [8.99, 2.82, 19.285], [3.847, 2.027, 20.804], [7.221, 0.557, 24.634], [3.728, 5.81, 24.646], [3.52, 3.779, 17.155], [5.531, 7.812, 19.152], [6.659, 4.142, 14.479], [3.725, 9.69, 23.158], [9.266, 3.453, 15.089], [3.86, 10.007, 20.886], [7.225, 5.81, 24.652], [4.66, 1.088, 16.518], [8.975, 8.576, 22.884], [1.884, 10.18, 19.098], [9.092, 1.127, 20.564], [5.475, 3.326, 22.88], [0.232, 5.811, 24.655], [1.971, 1.851, 24.266], [7.323, 7.387, 17.324], [5.544, 0.926, 20.501], [5.373, 7.858, 16.647], [4.115, 9.108, 17.519], [0.226, 9.692, 23.16], [0.22, 0.557, 24.635], [8.977, 7.108, 24.28], [0.154, 9.014, 19.316], [7.224, 4.444, 23.177], [9.152, 5.674, 18.826], [3.722, 2.999, 24.695], [0.229, 8.254, 24.694], [8.916, 6.829, 17.452], [2.648, 5.164, 17.072], [8.604, 8.175, 19.468], [10.367, 4.492, 15.969], [7.126, 9.884, 21.02], [5.916, 5.642, 13.83], [7.006, 8.759, 19.66], [4.339, 5.418, 13.956], [0.303, 3.642, 17.377], [2.314, 7.036, 13.392], [3.794, 6.375, 16.971], [7.603, 3.378, 15.754], [10.053, 8.056, 17.469], [6.197, 6.833, 14.979], [6.257, 10.275, 18.793], [6.333, 9.582, 16.089], [4.812, 8.322, 12.612], [6.087, 0.557, 16.906], [3.449, 8.365, 13.606], [0.314, 2.121, 20.884], [1.48, 5.218, 15.691], [7.033, 7.345, 20.991], [3.634, 7.264, 20.757], [7.247, 1.685, 16.162], [9.315, 5.928, 16.04], [3.013, 10.007, 13.188], [7.392, 4.122, 17.302]]}, "structure_after_r2SCAN": {"cell_angstrom": [10.5, 10.5, 30.0], "elements": "Si O O Si O O O O O O O O O O Si O O O O Si O Si O Si O O O Si O O Si O Si Si O O O O O Si O O Si Si Si Si Si O O O O O O Si Si O O O Si Si Si Si O O O O O O Si Si O O O O O Hf O O Hf Hf O O O Hf Hf O Hf O Hf O O Hf O O O O O O O O O O Hf Hf O Hf O Hf Hf Hf O O Hf O O O O O O O O Hf O O O O O O Hf O O Hf O Hf Hf O Hf O Hf Hf Hf O O O V V O Ge O V V O O O O Ge O O O O O V V O O O O O O O O", "tags": "011000001100101101111111010100100110011011101011111001101100001100000110122221121212221222111222221221211121111121112211121121211222111122212122111111111111111111111111111", "positions_angstrom": [[5.218, 5.362, 8.064], [0.963, 6.124, 11.708], [8.631, 3.752, 9.44], [4.324, 3.213, 6.176], [1.137, 1.319, 5.991], [6.629, 0.207, 6.194], [0.399, 10.289, 8.145], [4.559, 6.758, 7.505], [3.308, 3.748, 9.965], [2.612, 1.792, 12.446], [2.836, 3.386, 5.534], [2.194, 7.564, 6.721], [0.819, 8.123, 10.002], [7.838, 1.337, 8.311], [1.813, 3.489, 9.379], [9.387, 6.222, 10.124], [4.456, 1.588, 6.304], [9.132, 9.381, 9.938], [6.614, 6.585, 12.085], [9.111, 1.61, 12.222], [5.363, 5.324, 9.663], [4.534, 9.675, 9.49], [3.812, 0.049, 10.651], [6.195, 2.338, 11.887], [0.028, 6.51, 5.573], [9.313, 10.531, 12.531], [10.154, 7.907, 7.726], [10.474, 7.101, 10.971], [5.563, 3.87, 5.299], [4.366, 4.037, 7.598], [1.374, 2.784, 12.191], [4.326, 9.26, 6.353], [7.028, 4.199, 6.001], [9.692, 4.951, 9.167], [9.674, 7.983, 12.065], [3.38, 8.829, 8.717], [7.637, 2.713, 6.209], [5.557, 8.533, 10.101], [5.188, 1.202, 12.483], [1.472, 2.885, 6.27], [3.617, 5.733, 11.571], [7.295, 9.14, 11.836], [6.153, 8.044, 11.554], [0.607, 7.782, 6.403], [2.292, 5.728, 12.497], [0.201, 0.11, 6.524], [8.87, 9.298, 11.575], [5.334, 3.734, 11.841], [10.405, 2.407, 12.803], [7.644, 2.235, 12.675], [4.259, 8.627, 15.099], [1.792, 2.91, 7.862], [9.182, 0.542, 6.213], [4.437, 4.591, 10.783], [8.042, 2.246, 9.611], [9.522, 5.233, 7.622], [6.581, 2.18, 10.316], [1.154, 2.624, 10.579], [10.381, 8.952, 8.958], [7.81, 1.194, 6.709], [5.103, 0.162, 6.746], [3.623, 8.076, 7.292], [0.805, 4.752, 9.331], [9.108, 1.585, 10.607], [5.194, 0.178, 8.353], [0.514, 9.245, 5.689], [6.644, 5.122, 7.296], [0.252, 3.848, 5.797], [9.777, 5.136, 6.035], [3.686, 0.647, 12.158], [1.904, 4.183, 12.87], [8.309, 4.967, 5.314], [0.77, 10.885, 21.311], [6.002, 9.493, 23.13], [6.003, 6.774, 22.946], [2.505, 8.028, 24.527], [2.504, 6.775, 22.946], [5.947, 5.768, 19.366], [9.334, 7.248, 20.938], [6.0, 2.773, 24.519], [9.917, 0.872, 19.194], [4.25, 1.48, 24.884], [2.732, 5.84, 19.201], [7.751, 10.611, 23.416], [0.752, 5.366, 23.433], [2.499, 4.248, 23.137], [3.964, 9.584, 19.452], [7.748, 3.92, 24.953], [9.499, 2.773, 24.521], [9.502, 4.251, 23.14], [6.017, 3.217, 19.206], [4.335, 4.355, 19.624], [7.749, 2.895, 20.981], [7.751, 9.175, 24.949], [2.495, 1.524, 22.932], [9.506, 6.779, 22.952], [9.498, 1.526, 22.932], [2.504, 9.495, 23.129], [0.583, 8.254, 20.934], [0.749, 3.92, 24.955], [6.0, 1.522, 22.931], [4.228, 5.624, 21.303], [4.252, 5.363, 23.426], [2.552, 1.79, 20.83], [2.554, 3.264, 19.422], [5.877, 7.036, 20.886], [4.253, 9.176, 24.948], [2.388, 7.128, 20.782], [7.661, 4.457, 19.449], [0.895, 4.388, 19.677], [7.82, 5.696, 21.207], [2.334, 8.465, 19.234], [6.002, 8.027, 24.528], [0.737, 5.729, 21.195], [9.57, 3.635, 19.464], [4.349, 2.908, 21.093], [7.748, 1.478, 24.888], [4.255, 6.731, 24.9], [3.932, 4.351, 17.454], [6.092, 8.647, 19.498], [7.366, 4.609, 14.568], [4.253, 10.611, 23.412], [9.862, 3.849, 15.558], [4.389, 10.889, 21.088], [7.753, 6.732, 24.906], [5.101, 1.658, 16.899], [9.503, 9.498, 23.138], [2.416, 10.97, 19.298], [9.612, 1.949, 20.782], [6.002, 4.247, 23.134], [0.76, 6.732, 24.909], [2.498, 2.773, 24.52], [7.698, 7.905, 17.348], [6.059, 1.824, 20.746], [5.765, 8.343, 16.57], [4.582, 9.478, 17.641], [0.754, 10.613, 23.414], [0.747, 1.478, 24.889], [9.505, 8.03, 24.534], [0.669, 9.824, 19.498], [7.751, 5.365, 23.431], [9.351, 6.402, 19.065], [4.25, 3.921, 24.949], [0.757, 9.176, 24.948], [9.303, 7.425, 17.582], [2.985, 5.665, 17.238], [8.974, 8.988, 19.576], [10.887, 5.131, 16.119], [7.69, 10.83, 21.272], [6.409, 5.979, 13.883], [7.475, 9.59, 20.008], [4.88, 5.591, 14.056], [1.001, 4.942, 17.736], [2.514, 7.032, 13.481], [4.119, 6.875, 17.02], [8.114, 3.884, 15.988], [10.454, 8.638, 17.744], [6.605, 7.31, 14.901], [6.694, 11.092, 19.023], [6.678, 10.128, 16.199], [4.872, 8.312, 12.54], [6.54, 1.069, 17.12], [3.596, 8.416, 13.629], [0.836, 2.935, 21.166], [2.04, 5.524, 15.636], [7.575, 8.259, 21.37], [4.146, 8.144, 20.981], [7.701, 2.21, 16.389], [9.82, 6.546, 16.16], [3.037, 9.985, 13.126], [7.842, 4.74, 17.46]]}, "run_times": ["melt and quench of 2 cells with the learned potential PET-MAD, 64 runs (171 atoms): 2,425 to 5,981 s each on 4 vCPUs (AMD EPYC, Intel Xeon).", "r²SCAN relaxation, 128 runs (171 atoms): 120 to 1,253 s each on 16 vCPUs (AMD EPYC, Intel Xeon).", "HSE06 single point, 4 runs (171 atoms): 640 to 1,909 s each on 16 vCPUs (AMD EPYC, Intel Xeon)."]}